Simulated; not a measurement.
{"series": "Wet etching by water, with 4 further water molecules: Si(SiH₃)–SiH₃, with H or OH on the centre", "what_changes": "the number of OH groups on the centre", "about": "These values are gathered from the members' own records, and the series may have further members that aren't given here. A pair of members is compared in the methods that have both. The methods disagree on it if two put it in opposite orders, each by more than any stated margin, and it's otherwise too close to tell if one is within that margin. Signs are counted likewise. A percentage is null where the mean size is within the margin. Agreement between methods doesn't show that they're right.", "quantities": [{"quantity": "the free-energy barrier at 25 °C, in kJ/mol, as the largest rise from the separate reactants, their complex or an intermediate", "methods_and_checks": ["Each cluster is a free molecule, whose name gives the bond that breaks after a dash, or as atoms 1 and 2 of its SMILES, and one step's rate isn't a film's etch rate. The functionals' values are def2-TZVPD single points by PySCF 2.15.1, in SMD water unless another continuum is named, on B3LYP-D4's structures, which a learned potential proposed, and with B3LYP-D4's vibrations. Any CCSD(T) is Psi4 1.11's DLPNO, with MP2's correction to the basis limit and ωB97M-V's solvation. The separate reactants are the cluster alone, and the etchant with its waters, each at 1 mol/L but for water, which is pure. Every method's barrier is along the path whose top is the lowest found by ωB97M-V, though it may start from a minimum beside that path, and every method's highest free energy is on that same path, which needn't be the lowest by the other methods. These calculations missed their check against measurements. ωB97M-V's barriers are 13 kJ/mol (17%) off on average for molecules in water, and order 49 of 53 clearly different pairs rightly, but its differences are about as far off as the measured ones are large. Against films' etch rates it's 27 kJ/mol (30%) off for Si, Ge and their compounds, and 44 (54%) too low for metals' oxides. It orders only 24 of 35 clear pairs of films rightly, and wrongly makes nitride faster than silica in dilute HF, and Ge slower than Si in H₂O₂."], "members": [{"member": "SiH₂(SiH₃)–SiH₃", "note": "Direct.", "ωB97M-V": 127.9, "PBE0-D3(BJ)": 122.8, "r²SCAN-D4": 119.2, "LC-ωPBE-D3(BJ)": 135.7, "CCSD(T)": 148.8, "ωB97M-V in C-PCM": 142.5}, {"member": "Si(SiH₃)(OH)₂–SiH₃", "note": "Direct.", "ωB97M-V": 88.2, "PBE0-D3(BJ)": 84.2, "r²SCAN-D4": 78.9, "LC-ωPBE-D3(BJ)": 102.1, "ωB97M-V in C-PCM": 95.1}], "agreement": {"margin": 4.0, "all methods": {"on_each_member's_sign": {"agree": 2, "disagree": 0}, "on_each_pair's_order": {"agree": 1, "disagree": 0}}, "PBE0-D3(BJ) against ωB97M-V": {"on_each_member's_sign": {"agree": 2, "disagree": 0}, "on_each_pair's_order": {"agree": 1, "disagree": 0}, "mean_difference": -4.55, "mean_absolute_difference_as_percent_of_the_mean_size": 4.2, "mean_absolute_difference_in_changes_between_members_as_percent_of_their_mean_size": 2.8}, "r²SCAN-D4 against ωB97M-V": {"on_each_member's_sign": {"agree": 2, "disagree": 0}, "on_each_pair's_order": {"agree": 1, "disagree": 0}, "mean_difference": -9.0, "mean_absolute_difference_as_percent_of_the_mean_size": 8.3, "mean_absolute_difference_in_changes_between_members_as_percent_of_their_mean_size": 1.5}, "LC-ωPBE-D3(BJ) against ωB97M-V": {"on_each_member's_sign": {"agree": 2, "disagree": 0}, "on_each_pair's_order": {"agree": 1, "disagree": 0}, "mean_difference": 10.8, "mean_absolute_difference_as_percent_of_the_mean_size": 10.0, "mean_absolute_difference_in_changes_between_members_as_percent_of_their_mean_size": 15.4}, "ωB97M-V in C-PCM against ωB97M-V": {"on_each_member's_sign": {"agree": 2, "disagree": 0}, "on_each_pair's_order": {"agree": 1, "disagree": 0}, "mean_difference": 10.7, "mean_absolute_difference_as_percent_of_the_mean_size": 9.9, "mean_absolute_difference_in_changes_between_members_as_percent_of_their_mean_size": 19.4}}}, {"quantity": "the path's highest free energy above the separate reactants at 25 °C, in kJ/mol", "methods_and_checks": ["Each cluster is a free molecule, whose name gives the bond that breaks after a dash, or as atoms 1 and 2 of its SMILES, and one step's rate isn't a film's etch rate. The functionals' values are def2-TZVPD single points by PySCF 2.15.1, in SMD water unless another continuum is named, on B3LYP-D4's structures, which a learned potential proposed, and with B3LYP-D4's vibrations. Any CCSD(T) is Psi4 1.11's DLPNO, with MP2's correction to the basis limit and ωB97M-V's solvation. The separate reactants are the cluster alone, and the etchant with its waters, each at 1 mol/L but for water, which is pure. Every method's barrier is along the path whose top is the lowest found by ωB97M-V, though it may start from a minimum beside that path, and every method's highest free energy is on that same path, which needn't be the lowest by the other methods. These calculations missed their check against measurements. ωB97M-V's barriers are 13 kJ/mol (17%) off on average for molecules in water, and order 49 of 53 clearly different pairs rightly, but its differences are about as far off as the measured ones are large. Against films' etch rates it's 27 kJ/mol (30%) off for Si, Ge and their compounds, and 44 (54%) too low for metals' oxides. It orders only 24 of 35 clear pairs of films rightly, and wrongly makes nitride faster than silica in dilute HF, and Ge slower than Si in H₂O₂."], "members": [{"member": "SiH₂(SiH₃)–SiH₃", "ωB97M-V": 127.9, "PBE0-D3(BJ)": 122.8, "r²SCAN-D4": 119.2, "LC-ωPBE-D3(BJ)": 135.7, "CCSD(T)": 148.8, "ωB97M-V in C-PCM": 142.5}, {"member": "Si(SiH₃)(OH)₂–SiH₃", "ωB97M-V": 88.2, "PBE0-D3(BJ)": 84.2, "r²SCAN-D4": 78.9, "LC-ωPBE-D3(BJ)": 102.1, "ωB97M-V in C-PCM": 95.1}], "agreement": {"margin": 4.0, "all methods": {"on_each_member's_sign": {"agree": 2, "disagree": 0}, "on_each_pair's_order": {"agree": 1, "disagree": 0}}, "PBE0-D3(BJ) against ωB97M-V": {"on_each_member's_sign": {"agree": 2, "disagree": 0}, "on_each_pair's_order": {"agree": 1, "disagree": 0}, "mean_difference": -4.55, "mean_absolute_difference_as_percent_of_the_mean_size": 4.2, "mean_absolute_difference_in_changes_between_members_as_percent_of_their_mean_size": 2.8}, "r²SCAN-D4 against ωB97M-V": {"on_each_member's_sign": {"agree": 2, "disagree": 0}, "on_each_pair's_order": {"agree": 1, "disagree": 0}, "mean_difference": -9.0, "mean_absolute_difference_as_percent_of_the_mean_size": 8.3, "mean_absolute_difference_in_changes_between_members_as_percent_of_their_mean_size": 1.5}, "LC-ωPBE-D3(BJ) against ωB97M-V": {"on_each_member's_sign": {"agree": 2, "disagree": 0}, "on_each_pair's_order": {"agree": 1, "disagree": 0}, "mean_difference": 10.8, "mean_absolute_difference_as_percent_of_the_mean_size": 10.0, "mean_absolute_difference_in_changes_between_members_as_percent_of_their_mean_size": 15.4}, "ωB97M-V in C-PCM against ωB97M-V": {"on_each_member's_sign": {"agree": 2, "disagree": 0}, "on_each_pair's_order": {"agree": 1, "disagree": 0}, "mean_difference": 10.7, "mean_absolute_difference_as_percent_of_the_mean_size": 9.9, "mean_absolute_difference_in_changes_between_members_as_percent_of_their_mean_size": 19.4}}}, {"quantity": "the free energy of the whole reaction with the neutral reagent, between separate molecules with no explicit water at 25 °C, in kJ/mol", "methods_and_checks": ["Each cluster is a free molecule, whose name gives the bond that breaks after a dash, or as atoms 1 and 2 of its SMILES, and one step's rate isn't a film's etch rate. The functionals' values are def2-TZVPD single points by PySCF 2.15.1, in SMD water unless another continuum is named, on B3LYP-D4's structures, which a learned potential proposed, and with B3LYP-D4's vibrations. Any CCSD(T) is Psi4 1.11's DLPNO, with MP2's correction to the basis limit and ωB97M-V's solvation. The separate reactants are the cluster alone, and the etchant with its waters, each at 1 mol/L but for water, which is pure.", "Against eight measured equilibria, ωB97M-V's net reactions are 28 kJ/mol (109%) too favourable for the four in which HF replaces a borate's OH, and 6 (47%) off on average for the rest."], "members": [{"member": "SiH₂(SiH₃)–SiH₃", "ωB97M-V": -72.9, "PBE0-D3(BJ)": -51.1, "r²SCAN-D4": -63.9, "LC-ωPBE-D3(BJ)": -58.8, "CCSD(T)": -66.5, "ωB97M-V in C-PCM": -77.0}, {"member": "Si(SiH₃)(OH)₂–SiH₃", "ωB97M-V": -127.6, "PBE0-D3(BJ)": -106.6, "r²SCAN-D4": -122.2, "LC-ωPBE-D3(BJ)": -113.1, "CCSD(T)": -122.5, "ωB97M-V in C-PCM": -131.7}], "agreement": {"margin": 4.0, "all methods": {"on_each_member's_sign": {"agree": 2, "disagree": 0}, "on_each_pair's_order": {"agree": 1, "disagree": 0}}, "PBE0-D3(BJ) against ωB97M-V": {"on_each_member's_sign": {"agree": 2, "disagree": 0}, "on_each_pair's_order": {"agree": 1, "disagree": 0}, "mean_difference": 21.4, "mean_absolute_difference_as_percent_of_the_mean_size": 21.3, "mean_absolute_difference_in_changes_between_members_as_percent_of_their_mean_size": 1.5}, "r²SCAN-D4 against ωB97M-V": {"on_each_member's_sign": {"agree": 2, "disagree": 0}, "on_each_pair's_order": {"agree": 1, "disagree": 0}, "mean_difference": 7.2, "mean_absolute_difference_as_percent_of_the_mean_size": 7.2, "mean_absolute_difference_in_changes_between_members_as_percent_of_their_mean_size": 6.6}, "LC-ωPBE-D3(BJ) against ωB97M-V": {"on_each_member's_sign": {"agree": 2, "disagree": 0}, "on_each_pair's_order": {"agree": 1, "disagree": 0}, "mean_difference": 14.3, "mean_absolute_difference_as_percent_of_the_mean_size": 14.3, "mean_absolute_difference_in_changes_between_members_as_percent_of_their_mean_size": 0.7}, "CCSD(T) against ωB97M-V": {"on_each_member's_sign": {"agree": 2, "disagree": 0}, "on_each_pair's_order": {"agree": 1, "disagree": 0}, "mean_difference": 5.75, "mean_absolute_difference_as_percent_of_the_mean_size": 5.7, "mean_absolute_difference_in_changes_between_members_as_percent_of_their_mean_size": 2.4}, "ωB97M-V in C-PCM against ωB97M-V": {"on_each_member's_sign": {"agree": 2, "disagree": 0}, "on_each_pair's_order": {"agree": 1, "disagree": 0}, "mean_difference": -4.1, "mean_absolute_difference_as_percent_of_the_mean_size": 4.1, "mean_absolute_difference_in_changes_between_members_as_percent_of_their_mean_size": 0.0}}}]}